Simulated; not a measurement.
{"formula": "Th2BeSiC", "space_group": "P2_1/m", "property": "relaxed structure and formation energy", "method": {"name": "r²SCAN", "program": "our DFT code", "known_error": "On alloys and other crystals with few anions or none in our tests, it missed measured formation enthalpies by 0.05 eV per atom and volumes by 1.5% on average. Its competing phases and elements may have used any of our builds. Put on one zero, their energies agreed within 0.13 meV per atom in nine of ten, but about one magnetic run in fifty ended in another state."}, "notes": ["A learned potential took the relaxation's first steps, and DFT finished it. No distortion of lower symmetry was looked for, except any that an order of spins or orbitals brings, so the crystal may be unstable against one.", "The values with spin–orbit coupling rest on a further run, with no atom moved. All the others leave it out. In our tests on ThN and ThTe, the coupling raised the formation energy by 0.01 eV per atom in our DFT code, but by 0.06 and 0.03 in VASP.", "The hull is built from a list of measured and predicted phases of these elements, in the same method. Most of those were relaxed by a learned potential and then loosely by DFT, which in a few left the potential's cell as it was.", "In our tests the cohesive energies of Th to Cm missed by up to 1 eV per atom.", "The states at the Fermi level are averaged over about 0.1 eV.", "A label such as Th1 counts that element's sites, in the structure's order.", "Our list of phases has no other structure of this formula, so none was compared.", "Thorium has no stable isotope, so this crystal is radioactive."], "values": {"formation_energy_eV_per_atom": -0.594, "energy_above_hull_meV_per_atom": 0, "cohesive_energy_eV_per_atom": 6.19, "band_gap_eV": 0.0, "states_at_fermi_level_per_eV_per_atom": 0.33, "unenhanced_sommerfeld_coefficient_mJ_per_K2_per_mol_of_atoms": 0.77, "density_g_per_cm3": 8.65, "volume_Å3_per_atom": 19.7, "magnetic_order": "none", "formation_energy_with_spin_orbit_eV_per_atom": -0.603, "band_gap_with_spin_orbit_eV": 0.0, "states_at_fermi_level_with_spin_orbit_per_eV_per_atom": 0.32, "dimensions_of_bonding": 3, "is_polar": false, "nearest_neighbours_Å": {"Be–C": 1.73, "Be–Si": 2.3, "Th–C": 2.44}, "neighbours": {"Th1": "2 C at 2.60 Å (96° apart), 3 Be (2 at 2.98 and 1 at 3.10 Å), 4 Si (2 at 3.14, 1 at 3.25 and 1 at 3.33 Å) and 5 Th (1 at 3.62, 2 at 3.86 and 2 at 3.89 Å)", "Th2": "3 C (1 at 2.44 and 2 at 2.72 Å), 3 Be (2 at 3.06 and 1 at 3.10 Å), 3 Si (2 at 3.17 and 1 at 3.27 Å) and 9 Th at 3.62 to 3.89 Å", "Be": "1 C at 1.73 Å, 2 Si at 2.30 Å and 6 Th (2 at 2.98, 2 at 3.06 and 2 at 3.10 Å)", "Si": "2 Be at 2.30 Å (114° apart) and 7 Th at 3.14 to 3.33 Å", "C": "1 Be at 1.73 Å and 5 Th (1 at 2.44, 2 at 2.60 and 2 at 2.72 Å) [CBeTh₅ octahedron, uneven bonds, angles 84 to 101°]"}, "shortest_distances_of_other_pairs_Å": {"Be–Be": 3.86, "Si–Si": 3.86}, "lowest_mixture_of_other_formulas": [{"formula": "ThBeSi", "space_group": "P6_3/mmc", "share_of_atoms": 0.6, "formation_energy_eV_per_atom": -0.686, "structure_is_from": "OQMD"}, {"formula": "ThC", "space_group": "Fm-3m", "share_of_atoms": 0.4, "formation_energy_eV_per_atom": -0.414, "structure_is_from": "the Materials Project"}], "energy_above_that_mixture_meV_per_atom": -16}, "structure": {"cell": {"a": 6.407, "b": 3.864, "c": 8.393, "beta": 108.55}, "sites": [["Th", "2e", 0.2088, 0.25, 0.3909], ["Th", "2e", 0.2262, 0.25, 0.9642], ["Be", "2e", 0.543, 0.25, 0.7514], ["Si", "2e", 0.6633, 0.25, 0.2977], ["C", "2e", 0.8286, 0.25, 0.8245]], "relaxed_in": "r²SCAN", "before_relaxation": {"source": "a calculated one from the Alexandria database", "space_group": "P2_1/m", "cell": {"a": 6.403, "b": 3.856, "c": 8.361, "beta": 108.29}, "sites": [["Th", "2e", 0.2087, 0.25, 0.3922], ["Th", "2e", 0.2254, 0.25, 0.9649], ["Be", "2e", 0.5424, 0.25, 0.7498], ["Si", "2e", 0.6637, 0.25, 0.2978], ["C", "2e", 0.8276, 0.25, 0.826]]}}, "notes_on_the_results": {"notes": ["Through its 2 C, Th1 shares an edge with 1 Th, and corners with 6 Th (Th–C–Th 96 to 168°). Through its 3 C, Th2 shares edges with 3 Th, and corners with 6 Th (Th–C–Th 91 to 168°). That count leaves out Be and Si.", "The formation energy is relative to fcc Th, hcp Be, diamond Si and graphite.", "The relaxed crystal is itself among the listed phases, one from Alexandria.", "No lower state came from starting with parallel spins."]}, "run_times": {"relaxation_and_ground_state": ["The learned potential PET-MAD, first guess at the structure, which DFT may not use (10 atoms): 10 s on 4 vCPUs (AMD EPYC).", "Our DFT code, r²SCAN single point, 2 runs (10 atoms): 6 s (168 k-points, light settings) and 10 s (50 k-points, spin-polarised) on 4 vCPUs (AMD EPYC).", "Our DFT code, r²SCAN single point, 3 runs (10 atoms): from 5 s (168 k-points, spin-polarised, light settings) to 21 s (432 k-points) on 16 vCPUs, summing to 34 s.", "Our DFT code, r²SCAN relaxation (10 atoms, 200 k-points, 6 steps): 7 s on 16 vCPUs (AMD EPYC).", "Our DFT code, r²SCAN single point with band energies (10 atoms, 240 k-points, bands at 318 k-points): 12 s on 16 vCPUs (AMD EPYC).", "Our DFT code, r²SCAN single point with density of states (10 atoms, 96 k-points, 768-point k-mesh for the density of states): 6 s on 16 vCPUs (AMD EPYC).", "Our DFT code, r²SCAN+SOC single point with density of states (10 atoms, 96 k-points, 768-point k-mesh for the density of states): 35 s on 16 vCPUs (Intel Xeon).", "Together these used 27 vCPU-minutes."]}}